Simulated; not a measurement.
{"formula": "La3Pd3Cu2", "space_group": "Cmcm", "property": "electric field gradients and quadrupole couplings", "method": {"name": "r²SCAN", "program": "our DFT code", "known_error": "In our tests on 74 crystals, 83 quadrupole couplings of various elements lay typically 10% from the measured ones, and within 25% four times in five, though small ones can be far off."}, "notes": ["The gradients are for atoms at rest. Vzz is the tensor's principal value of largest size. A coupling is the size of eQVzz/h, for the isotope's tabulated quadrupole moment Q (Stone, IAEA, INDC(NDS)-0833, 2021). A site's number counts its element's sites in the structure's order."], "caution": "Some of these results are doubtful; see the notes after them.", "structure": {"cell": {"a": 4.355, "b": 10.923, "c": 15.083}, "sites": [["La", "4c", 0, 0.12, 0.25], ["La", "8f", 0, 0.3938, 0.0977], ["Pd", "4c", 0, 0.8336, 0.25], ["Pd", "8f", 0, 0.1084, 0.0461], ["Cu", "8f", 0, 0.3045, 0.6075]], "relaxed_in": "r²SCAN", "starting_structure": "a calculated one from the Alexandria database"}, "values": {"sites": {"La1": {"Vzz_1e21_V_per_m2": -5.83, "asymmetry": 0.94, "isotope": "139La", "quadrupole_coupling_size_MHz": 29.1, "highest_NQR_line_MHz": 5.64}, "La2": {"Vzz_1e21_V_per_m2": -3.57, "asymmetry": 0.78, "isotope": "139La", "quadrupole_coupling_size_MHz": 17.8, "highest_NQR_line_MHz": 3.56}, "Pd1": {"Vzz_1e21_V_per_m2": -5.7, "asymmetry": 0.64, "isotope": "105Pd", "quadrupole_coupling_size_MHz": 91.0, "highest_NQR_line_MHz": 25.6}, "Pd2": {"Vzz_1e21_V_per_m2": 9.17, "asymmetry": 0.37, "isotope": "105Pd", "quadrupole_coupling_size_MHz": 146, "highest_NQR_line_MHz": 42.8}, "Cu": {"Vzz_1e21_V_per_m2": 5.15, "asymmetry": 0.16, "Vzz_axis": "at 84° to its shortest bond (to Pd)", "isotope": "63Cu", "quadrupole_coupling_size_MHz": 27.4, "highest_NQR_line_MHz": 13.8}}}, "ground_state": {"method": "r²SCAN", "program": "our DFT code", "energy_above_hull_meV_per_atom": 41, "magnetic_order": "none"}, "notes_on_the_results": {"notes": ["By Löwdin's projections, Cu's d orbitals hold 9.74 electrons, and dxy + dx²−y² − (dxz + dyz)/2 − dz² is 0.00, with z along the axis of Vzz. These counts move charge from anions to cations, so they compare only between sites with like neighbours, and to about 0.03 electron. A positive imbalance makes Vzz more positive, but uneven p orbitals, which aren't counted, often outweigh it.", "The gradient at Pd1 and Pd2 is what is left of large parts that cancel. In our repeats of gradients over 0.3 × 10²¹ V/m² that passed our other checks, our DFT code's and VASP's sizes differed by over a quarter at 3 of 36 sites of Pd and 12 of 55 of Pt.", "At La1, La2, Pd1 and Pd2, a coarser mesh of k-points may change the gradient by up to a quarter, or by 0.04 × 10²¹ V/m² where it is small.", "Where the asymmetry is near 1, Vzz's sign and axis say little."]}, "run_times": {"this_property": ["Our DFT code, r²SCAN single point with electric field gradients, 2 runs (16 atoms): 21 s (288 k-points) and 42 s (576 k-points) on 16 vCPUs (AMD EPYC).", "Our DFT code, r²SCAN single point (16 atoms, 288 k-points): 19 s on 16 vCPUs (AMD EPYC).", "Together these used 22 vCPU-minutes."]}}